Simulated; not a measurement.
{"formula": "MgNi4Rh", "space_group": "F-43m", "property": "orbital make-up of the electronic states", "method": {"name": "r²SCAN, with Löwdin's projections of the states", "program": "our DFT code", "known_error": "In our tests on 61 crystals, our DFT code and VASP agreed within 0.05 eV on a centre and 1 point on a share nine times in ten, but another choice of orbitals often changes a share by 10 to 60% of itself, and typically moves a centre by 0.1 eV, or by 0.3 for an early metal's d and 0.7 for a metal's p."}, "notes": ["Our DFT code projects the states on free atoms' orbitals, made orthogonal by Löwdin's method, and our own script averages over energy, so counts and shares are approximate.", "A shell's centre is the mean energy of the middle 80% of its filled states, over all its element's atoms, and its marks are the means around their 10% and 90% points. Its count includes its share of the bonds, so a formally empty shell has one too.", "Energies are from the Fermi level, and states are counted down to −12 eV. A shell may have gaps between its marks, so its centre is a mean and needn't be a level. Weight in a distant band can pull a mark far out, and the centre too.", "Densities of states are of both spins, and are converged to about 5%, except beside narrow peaks and in dips. Those at the Fermi level are averaged over about 0.1 eV, so beside a steep edge they take in its tail.", "The rest of the states lies in shells that aren't named, such as most elements' outer s, or in no orbital, as between the atoms. Most metals' empty p shells aren't projected on, so their neighbours' counts and shares take in part of that weight.", "The remaining notes are on the crystal's structure and ground state.", "r²SCAN can give a metal moments that are too large, or that the real one lacks, and can choose the wrong order."], "caution": "The crystal's structure or ground state is in some doubt; see the notes after the results.", "structure": {"cell": {"a": 6.64}, "sites": [["Mg", "4a", 0, 0, 0], ["Ni", "16e", 0.6246, 0.6246, 0.6246], ["Rh", "4c", 0.25, 0.25, 0.25]], "relaxed_in": "r²SCAN", "starting_structure": "a calculated one from the Alexandria database"}, "values": {"filled_shells": {"Ni 3d": {"electrons_per_atom": 8.9, "centre_eV": -2.11, "lower_mark_eV": -4.0, "upper_mark_eV": -0.5}, "Rh 4d": {"electrons_per_atom": 8.5, "centre_eV": -2.41, "lower_mark_eV": -4.4, "upper_mark_eV": -0.5}}, "states_at_the_fermi_level_per_eV_per_atom": 1.27, "mean_states_per_eV_per_atom_in_ranges_from_the_fermi_level": {"−1.5 to 0 eV": 1.79, "−0.3 to 0 eV": 1.48, "0 to 0.3 eV": 0.9, "0 to 1.5 eV": 0.59}, "shares_at_the_fermi_level_percent": {"Ni 3d": 68, "Rh 4d": 22, "the rest": 10}, "states_at_the_fermi_level_per_eV_per_atom_of_its_element": {"Ni 3d": 1.31, "Rh 4d": 1.67}}, "ground_state": {"method": "r²SCAN", "program": "our DFT code", "energy_above_hull_meV_per_atom": 111, "magnetic_order": "ferromagnetic"}, "notes_on_the_results": {"notes": ["Within 1.5 eV of the Fermi level the density of states, per eV and atom and averaged over about 0.1 eV, is highest (2.81) at −0.85 eV. It stays above half of that from −1.38 to −0.43 eV. Within 1.5 eV of the Fermi level it is lowest (0.33) at +1.45 eV.", "The remaining notes are on the crystal's structure and ground state.", "The ground state leaves out spin–orbit coupling, which is strong on Rh, and can change or remove the moments, and with them the order and any gap."]}, "run_times": {"this_property": ["Our DFT code, r²SCAN single point with density of states (6 atoms, 9×9×9 k-mesh, 17×17×17 k-mesh for the density of states, spin-polarised): 67 s on 4 vCPUs (AMD EPYC)."]}}